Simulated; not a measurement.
{"formula": "CdBeSe2", "space_group": "Pmc2_1", "property": "refractive index and optical absorption", "method": {"name": "r²SCAN by independent particles, moved to HSE06's gap, without excitons, local fields, phonons or spin–orbit coupling", "program": "dft", "known_error": "In our tests on 54 crystals with direct gaps over 1.2 eV, it missed the refractive index measured below the gap by 3% on average, while Abbe numbers were about a quarter too high, and absorption near the edge was often only half the measured."}, "notes": ["The onsets share the error of HSE06's gap. In our tests on 150 semiconductors to which it gave 1 to 4 eV, HSE06 missed the measured gap by 0.3 eV on average, and was up to about 1 eV too narrow in ionic ones.", "The remaining notes are on the crystal's structure and ground state.", "The gap in r²SCAN is typically 20 to 30% too narrow, by our tests."], "caution": "Some of these results are doubtful; see the notes after them.", "structure": {"cell": {"a": 3.898, "b": 7.02, "c": 6.548}, "sites": [["Cd", "2a", 0, 0.1741, 0], ["Be", "2b", 0.5, 0.3448, 0.4937], ["Se", "2a", 0, 0.1921, 0.4025], ["Se", "2b", 0.5, 0.3738, 0.8363]], "relaxed_in": "r²SCAN", "starting_structure": "a calculated one from the Alexandria database"}, "values": {"refractive_index_at_long_wavelengths": 2.44, "electronic_permittivity": 5.93, "refractive_index_at_589_nm": 2.58, "refractive_index_at_589_nm_by_polarisation": {"along a": 2.54, "along b": 2.62, "along c": 2.6}, "birefringence_at_long_wavelengths": 0.08, "birefringence_at_589_nm": 0.084, "abbe_number": null, "onset_of_direct_absorption_at_1_per_μm_eV": 2.69, "onset_above_band_gap_eV": 0.2, "onset_of_direct_absorption_at_10_per_μm_eV": 3.69, "direct_absorption_at_589_nm_per_μm": 0, "efficiency_of_an_ideal_solar_cell_0.5_μm_thick_by_direct_absorption_percent": 9.2}, "ground_state": {"method": "r²SCAN", "program": "dft", "energy_above_hull_meV_per_atom": 53, "magnetic_order": "none"}, "notes_on_the_results": {"notes": ["Every transition is moved up by 0.43 eV, which makes the least direct gap 2.49 eV, as in HSE06. That is also its band gap.", "The transition across r²SCAN's least direct gap, at Γ, is allowed: its Kane energy 2|p|²/m is 3.09 eV, as a mean over polarisations (9.3 along a, 0.00 along b and 0.00 along c).", "Some polarisation reaches 1 per μm at 2.52 eV, and at 2.96 eV all of them do, a spread of 0.44 eV. By axis, it is first reached at 2.52 eV along a, 2.90 eV along b and 2.96 eV along c.", "Up to 9 eV, the mean ε₂, smoothed, has peaks of 8.4 at 5.1 eV and 11 at 7.0 eV.", "The mean index rises by 0.1520 from 656 to 486 nm, for an Abbe number of 10.4, which doesn't count, since the crystal absorbs at or near those wavelengths.", "Sunlight (AM1.5G) offers 6.3 mA/cm² above the band gap of 2.49 eV, of which a film 500 nm thick on a mirror, with no reflection at its front, absorbs 4.6. With only the radiative loss of a perfect absorber with that gap, a film's efficiency would be 9.2%.", "Spin–orbit coupling, which is left out, narrows the band gap by 0.05 eV, and may move the onsets by as much."]}, "run_times": {"this_property": ["HSE06 single point with band energies (8 atoms, 54 k-points, bands at 2 k-points): 19 s on 16 vCPUs (AMD EPYC).", "r²SCAN single point with independent-particle optics, 2 runs (8 atoms, 90 k-points): 16 s (1 k-point for the optics, 14 empty bands) and 3.3 min (35 empty bands) on 4 vCPUs (AMD EPYC).", "Together these used 19 vCPU-minutes."]}}